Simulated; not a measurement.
{"property": "binding energies and charge levels of a defect pair", "host": "zinc-blende GaAs", "formula": "GaAs", "space_group": "F-43m", "defect": "Ga on a site of As next to N on a site of As", "symbol": "Ga_As–N_As", "method": "The defects' values and the gaps are calculated by DFT, and not measured. The main ones are the hybrid HSE06's, with r²SCAN's beside them where those were obtained. The program is the DFT code, a plane-wave PAW code, at 420 eV, with one mean-value k-point in each supercell. In every functional the cell is held at r²SCAN's lattice, and the host's sites and the distances between them are r²SCAN's. At each charge r²SCAN relaxed many starts in the small cell (sites, bonds made or broken, spins and random moves), and the best of those in the main cell. HSE06 then relaxed the best few at the charges that might be stable, with further starts where a carrier might settle on one atom. In the main cell the lowest states' energies add r²SCAN's change from that k-point to a 2×2×2 mesh. Charged cells have Kumagai and Oba's correction (Phys. Rev. B 89, 195205), by our own code, with the static permittivity. Band edges are the perfect crystal's in the same functional, a hybrid's from a coarse mesh plus r²SCAN's change to a fine one, and they aren't shifted to the measured gap. As a check of the size, r²SCAN's lowest structures were relaxed again in the large cell. There is no spin–orbit coupling, dispersion term or vibrational energy. Each run's spin is collinear and fixed. Open shells with no net spin were tried only on dangling bonds in a covalent crystal, or where some moments had turned over by themselves. Holes on separate anions were mostly tried only with parallel spins, so their net spin is undecided.", "known_error": "Against 60 measured levels of pairs, most of them in Si and none a deep one in an oxide, this method's HSE06 missed by 0.09 eV on average and by at most 0.42, so close levels or spins may be in the wrong order, and 14 of the 60 came out metastable or at or beyond a band's edge. Against 18 measured binding energies HSE06 missed by 0.21 eV on average and by at most 0.74, nearly always binding too strongly. Other functionals' values weren't checked against measurements. Levels in wide-gap oxides and nitrides are probably less sure, since they move with the share of exact exchange. The large cell moved about 95% of r²SCAN's levels and bindings by 0.09 eV or less, though it tends to move a layered host's further. Searching 61 defects again, with three times the random moves, found a lower state in HSE06 for 5 of them, by 0.2 to 0.5 eV, and at 7 of 183 stable charges.", "definitions": "The two parts are nearest neighbours of their kinds of site, and an interstitial lies beside its partner or on an atom beside it. A binding energy is the separate parts' energy less the pair's, so it's positive where they attract. At a fixed charge the parts share it in the cheapest way that their counted states allow, which may leave a hole (h⁺) or an electron (e⁻) to the crystal. At a given Fermi level each has its own stable charge, and electrons come and go at that level. A neutral defect is the lowest of its neutral state and its charged ones with their carriers given to the crystal, at the band's edge or self-trapped. Each charge has the lowest sites, shape and spin that were found for it, so a level may join states on unlike sites. Levels are thermodynamic. Stable charges, structures and unlabelled values are HSE06's. A level at or just beyond an edge is of a localised state, and may lie inside the real gap, above all where HSE06's is too narrow. Another functional's values are for the same charges, from its own valence band, and may lie outside its own gap. They're left out where no such state was obtained in it, or its lowest isn't counted. A state isn't counted if a carrier has over 30% of its weight spread on the far half of the atoms, so shallow, hydrogen-like levels are missing, and such a donor or acceptor shows as charged across the gap. Nor is one in which the host breaks down at an extreme charge, by joining its anions with more holes than the parts bring or by further atoms leaving their sites, though most that have a milder charge's shape do count, as do most pairs with v_O at +2. Such states weren't searched in full. A state's energy is its cell's less the perfect cell's, with its electrons exchanged at the valence band's top and no reservoir for its atoms. Its nearest atoms are in Å from its middle. An atom's moment is the spin in its share of the cell, which can be a neighbour's dangling bond's. A small v is a vacancy.", "notes_with_values_in_HSE06_unless_they_name_another_method": ["Some of these results are doubtful; see the notes after them."], "band_gap_eV": {"HSE06": 1.35, "r2SCAN": 0.96}, "binding_energies": {"at_fixed_charge": [{"reaction": "Ga_As(+1) + N_As(0) → Ga_As–N_As(+1)", "binding_eV": {"HSE06": 0.27, "r2SCAN": 0.24, "r2SCAN_in_the_large_cell": 0.22}}, {"reaction": "Ga_As(0) + N_As(0) → Ga_As–N_As(0)", "binding_eV": {"HSE06": 0.31, "r2SCAN": 0.25, "r2SCAN_in_the_large_cell": 0.26}}, {"reaction": "Ga_As(-1) + N_As(0) → Ga_As–N_As(-1)", "binding_eV": {"HSE06": 0.24, "r2SCAN": 0.22, "r2SCAN_in_the_large_cell": 0.21}}, {"reaction": "Ga_As(-2) + N_As(0) → Ga_As–N_As(-2)", "binding_eV": {"HSE06": 0.15, "r2SCAN": 0.14, "r2SCAN_in_the_large_cell": 0.13}}], "by_fermi_level_in_HSE06": [{"fermi_level": "the valence band's top", "reaction": "Ga_As(+1) + N_As(0) → Ga_As–N_As(+1)", "binding_eV": {"HSE06": 0.27}}, {"fermi_level": "mid-gap", "reaction": "Ga_As(-1) + N_As(0) → Ga_As–N_As(-1)", "binding_eV": {"HSE06": 0.24}}, {"fermi_level": "the conduction band's bottom", "reaction": "Ga_As(-2) + N_As(0) → Ga_As–N_As(-2)", "binding_eV": {"HSE06": 0.15}}], "between_neutral_defects_in_HSE06": {"binding_eV": {"HSE06": 0.31}, "with_their_carriers_in_the_crystal": []}, "further_apart_in_r2SCAN": {"charge": -2, "about": "Some pairings beyond nearest neighbours, on the nearest pair's kinds of site, each relaxed once at its spin, with no search. A negative energy means that it's bound more strongly.", "pairings": [{"sites_apart_Å": 5.67, "energy_above_the_nearest_pair_eV": {"r2SCAN": 0.17}}]}}, "stable_charges_in_HSE06": [1, 0, -1, -2], "charge_transition_levels": [{"transition": "(+1/0)", "above_valence_band_eV": {"HSE06": 0.16, "r2SCAN": -0.01, "r2SCAN_in_the_large_cell": 0.0}, "below_conduction_band_in_HSE06_eV": 1.19}, {"transition": "(0/-1)", "above_valence_band_eV": {"HSE06": 0.51, "r2SCAN": 0.29, "r2SCAN_in_the_large_cell": 0.28}, "below_conduction_band_in_HSE06_eV": 0.84}, {"transition": "(-1/-2)", "above_valence_band_eV": {"HSE06": 0.8, "r2SCAN": 0.61, "r2SCAN_in_the_large_cell": 0.62}, "below_conduction_band_in_HSE06_eV": 0.54}], "levels_at_or_just_beyond_an_edge_in_HSE06": [{"transition": "(+2/+1)", "above_valence_band_eV": {"HSE06": -0.07, "r2SCAN": -0.23, "r2SCAN_in_the_large_cell": -0.2}, "below_conduction_band_in_HSE06_eV": 1.42}], "parts_alone": {"Ga_As": {"stable_charges_in_HSE06": [1, 0, -1, -2], "charge_transition_levels": [{"transition": "(+1/0)", "above_valence_band_eV": {"HSE06": 0.2, "r2SCAN": 0.0, "r2SCAN_in_the_large_cell": 0.04}, "below_conduction_band_in_HSE06_eV": 1.15}, {"transition": "(0/-1)", "above_valence_band_eV": {"HSE06": 0.44, "r2SCAN": 0.26, "r2SCAN_in_the_large_cell": 0.23}, "below_conduction_band_in_HSE06_eV": 0.91}, {"transition": "(-1/-2)", "above_valence_band_eV": {"HSE06": 0.71, "r2SCAN": 0.53, "r2SCAN_in_the_large_cell": 0.54}, "below_conduction_band_in_HSE06_eV": 0.63}]}, "N_As": {"stable_charges_in_HSE06": [0], "charge_transition_levels": []}}, "states": [{"method": "HSE06, with r²SCAN's change to the finer mesh in its energy", "charge": 4, "stable_for_fermi_levels_eV": null, "net_spin_μB": 0, "structure": "One N lies on a 4-fold site of As, with 4 Ga at 1.95 to 2.12 Å. One Ga lies between the sites, with 6 Ga at 2.83 to 3.47 Å and 3 As at 2.85 to 2.86 Å. A 4-fold site of As is empty, 4.12 Å from the N and 1.65 Å from the Ga. Those two atoms are 5.56 Å apart.", "energy_eV": {"HSE06": 5552.152}, "of_which_Kumagai_Oba_correction_eV": 1.073}, {"method": "HSE06, with r²SCAN's change to the finer mesh in its energy", "charge": 2, "stable_for_fermi_levels_eV": null, "net_spin_μB": 0, "structure": "One Ga lies 0.38 Å from a 4-fold site of As, with 4 Ga at 2.47 to 3.03 Å. One N lies on a 4-fold site of As, with 4 Ga at 1.98 to 2.06 Å. Those two atoms are 4.00 Å apart.", "energy_eV": {"HSE06": 5551.056}, "of_which_Kumagai_Oba_correction_eV": 0.207}, {"method": "HSE06, with r²SCAN's change to the finer mesh in its energy", "charge": 1, "stable_for_fermi_levels_eV": [0.0, 0.16], "net_spin_μB": 1, "structure": "One Ga lies 0.30 Å from a 4-fold site of As, with 4 Ga at 2.46 to 3.06 Å. One N lies on a 4-fold site of As, with 4 Ga at 2.01 to 2.06 Å. Those two atoms are 3.98 Å apart. Its largest moments, in μB, are 0.26 on Ga and 0.20 on Ga.", "energy_eV": {"HSE06": 5550.987}, "of_which_Kumagai_Oba_correction_eV": 0.022, "nearest_atoms": ["Ga 1.34 -1.47 0.11", "N -1.34 1.47 -0.11", "Ga -0.12 0.31 1.00", "Ga -2.51 2.63 1.11", "Ga -0.12 2.63 -1.26", "Ga -2.49 0.22 -1.28", "Ga 3.01 -2.85 1.29", "Ga 0.09 -2.92 -1.59", "Ga 3.18 0.18 -1.69"], "next_state_found": {"method": "HSE06, with r²SCAN's change to the finer mesh in its energy", "higher_by_eV": {"HSE06": 0.06}, "net_spin_μB": 1, "structure": "One Ga lies 0.30 Å from a 4-fold site of As, with 4 Ga at 2.43 to 2.70 Å. One N lies on a 4-fold site of As, with 4 Ga at 2.03 to 2.05 Å. Those two atoms are 3.85 Å apart. Its largest moments, in μB, are 0.25 on Ga, 0.14 on Ga and 0.14 on Ga."}}, {"method": "HSE06, with r²SCAN's change to the finer mesh in its energy", "charge": 0, "stable_for_fermi_levels_eV": [0.16, 0.51], "net_spin_μB": 2, "structure": "One Ga lies on a 4-fold site of As, with 4 Ga at 2.45 to 2.59 Å. One N lies on a 4-fold site of As, with 4 Ga at 2.03 to 2.05 Å. Those two atoms are 3.96 Å apart. Its largest moments, in μB, are 0.52 on Ga, 0.25 on Ga and 0.23 on Ga.", "energy_eV": {"HSE06": 5551.143}, "of_which_Kumagai_Oba_correction_eV": 0, "nearest_atoms": ["Ga -0.04 -1.40 -1.40", "N 0.04 1.40 1.40", "Ga -1.17 2.55 2.55", "Ga -1.05 0.18 0.18", "Ga 1.21 0.16 2.54", "Ga 1.22 2.54 0.16", "Ga -1.32 -2.90 -2.89", "Ga 1.49 -0.06 -2.97", "Ga 1.49 -2.98 -0.05"], "next_state_found": {"method": "HSE06, with r²SCAN's change to the finer mesh in its energy", "higher_by_eV": {"HSE06": 0.05}, "net_spin_μB": 0, "structure": "One Ga lies on a 4-fold site of As, with 4 Ga at 2.40 to 2.64 Å. One N lies on a 4-fold site of As, with 4 Ga at 2.02 to 2.07 Å. Those two atoms are 3.94 Å apart."}}, {"method": "HSE06, with r²SCAN's change to the finer mesh in its energy", "charge": -1, "stable_for_fermi_levels_eV": [0.51, 0.8], "net_spin_μB": 1, "structure": "One Ga lies on a 4-fold site of As, with 4 Ga at 2.39 to 2.50 Å. One N lies on a 4-fold site of As, with 4 Ga at 2.02 to 2.06 Å. Those two atoms are 3.96 Å apart. Its largest moments, in μB, are 0.24 on Ga and 0.19 on Ga.", "energy_eV": {"HSE06": 5551.653}, "of_which_Kumagai_Oba_correction_eV": 0.143, "nearest_atoms": ["Ga 1.42 0.02 -1.38", "N -1.42 -0.02 1.38", "Ga -2.57 1.19 2.53", "Ga -2.56 -1.19 0.15", "Ga -0.17 -1.20 2.52", "Ga -0.20 1.06 0.11", "Ga 2.89 -1.36 -0.10", "Ga 2.80 1.35 -2.92", "Ga 0.04 -1.33 -2.97"]}, {"method": "HSE06, with r²SCAN's change to the finer mesh in its energy", "charge": -2, "stable_for_fermi_levels_eV": [0.8, 1.35], "net_spin_μB": 0, "structure": "One N lies on a 4-fold site of As, with 4 Ga at 2.02 to 2.11 Å. One Ga lies on a 4-fold site of As, with 4 Ga at 2.37 to 2.41 Å. Those two atoms are 3.97 Å apart.", "energy_eV": {"HSE06": 5552.457}, "of_which_Kumagai_Oba_correction_eV": 0.449, "nearest_atoms": ["N 0.02 -1.41 -1.40", "Ga -0.02 1.41 1.40", "Ga -1.19 -2.55 -2.54", "Ga 1.19 -0.16 -2.53", "Ga 1.19 -2.54 -0.16", "Ga -1.08 -0.13 -0.12", "Ga 1.37 2.85 0.13", "Ga 1.35 0.12 2.85", "Ga -1.41 2.78 2.79"]}], "search": {"charges_tried": [-4, -3, -2, -1, 0, 1, 2, 3, 4], "r2SCAN_relaxations_in_the_small_cell": 396, "r2SCAN_relaxations_in_the_main_cell": 37, "HSE06_relaxations": 12}, "host_crystal": {"lattice": "relaxed in r²SCAN", "primitive_cell_Å": ["2.8335 -2.8335 0.0000", "-2.8335 0.0000 -2.8333", "2.8335 2.8335 0.0000"], "atoms_Å": ["Ga 0.0000 0.0000 0.0000", "As 1.4167 -1.4167 -1.4167"], "static_permittivity_in_r2SCAN_xx_yy_zz": [13.6, 13.6, 13.6], "supercells": {"small": {"atoms": 64, "nearest_image_Å": 11.3}, "main": {"atoms": 216, "nearest_image_Å": 17.0, "matrix": [[3, 6, 3], [3, 0, 3], [3, 0, -3]], "k_point": [0.23, -0.23, -0.25]}, "large": {"atoms": 440, "nearest_image_Å": 23.7}}}, "notes_on_the_results": {"notes_with_values_in_HSE06_unless_they_name_another_method": ["Ga_As–N_As(0) has another spin within 0.1 eV, so its spin is undecided.", "Ga_As(+1) has another spin within 0.1 eV, so its spin is undecided.", "Ga_As(0) has another spin within 0.1 eV, so its spin is undecided."]}, "run_times": ["search of many r²SCAN relaxations, four at a time, in the small cell, 12 runs (64 atoms): 1,177 to 2,563 s each on 16 vCPUs (AMD EPYC, Intel Xeon).", "r²SCAN relaxation, in the main cell: 72 s on 32 vCPUs (AMD EPYC).", "r²SCAN relaxation, in the main cell, 38 runs: 7 to 29 s each on one H100.", "HSE06 band edges, in the primitive cell (2 atoms): 15 s on 32 vCPUs (AMD EPYC).", "r²SCAN band edges, in the primitive cell, 2 runs (2 atoms): 6 to 25 s each on 32 vCPUs (AMD EPYC).", "HSE06 relaxation, in the main cell, 13 runs: 16 to 79 s each on one H100.", "r²SCAN single point, in the main cell on 2×2×2 k-points: 273 s on 32 vCPUs (AMD EPYC).", "r²SCAN single point, in the main cell on 2×2×2 k-points, 22 runs: 11 to 21 s each on one H100.", "r²SCAN single point, in the main cell, 11 runs: 5 to 8 s each on one H100.", "r²SCAN relaxation, in the large cell, 6 runs: 14 to 49 s each on one H100."]}